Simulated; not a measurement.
{"formula": "GeVO(PO4)", "space_group": "P-1", "property": "band gap and magnetic moments under pressure", "method": {"name": "r²SCAN+U (U = 1 eV on V), from cells of slightly less and more volume with the shape and atoms relaxed, at 0 K", "program": "dft", "known_error": "In our tests of r²SCAN on nine mostly stiff crystals without moments, the gap's dE/d ln V was on average 1.0 eV from the measured one and its dE/dP 7 meV per GPa, though a soft crystal's error per GPa can be many times that, and those tests say nothing of a magnet's slopes."}, "notes": ["The remaining notes are on the crystal's structure and ground state.", "In our tests on oxides, the gap in r²SCAN with a U missed measured ones by 0.5 eV on average, and was about as often too wide as too narrow.", "r²SCAN+U can choose the wrong magnetic order, or give one to a crystal that really has none."], "caution": "Some of these results are doubtful; see the notes after them.", "structure": {"cell": {"a": 5.238, "b": 6.529, "c": 6.826, "alpha": 112.48, "beta": 107.46, "gamma": 95.79}, "sites": [["Ge", "2i", 0.1555, 0.274, 0.0178], ["V", "2i", 0.3366, 0.8597, 0.7437], ["P", "2i", 0.3289, 0.3081, 0.6063], ["O", "2i", 0.0681, 0.2722, 0.4109], ["O", "2i", 0.274, 0.1689, 0.7372], ["O", "2i", 0.2782, 0.0208, 0.0372], ["O", "2i", 0.4369, 0.7585, 0.4727], ["O", "2i", 0.4216, 0.5654, 0.7828]], "relaxed_in": "r²SCAN+U (U = 1 eV on V)", "starting_structure": "a calculated one from the Open Quantum Materials Database"}, "values": {"gap_slope_with_pressure_meV_per_GPa": -19.0, "gap_slope_with_log_volume_eV": 0.72, "least_direct_gap_slope_with_log_volume_eV": 0.86, "log_moment_slope_with_log_volume": 0.03, "hydrostatic_bulk_modulus_GPa": 37.7}, "ground_state": {"method": "r²SCAN+U", "program": "dft", "energy_above_hull_meV_per_atom": 45, "band_gap_eV": 1.53, "magnetic_order": "antiferromagnetic"}, "notes_on_the_results": {"notes": ["With 2% less and more volume (steps of 0.02 in ln V), and the shape and atoms relaxed, in the same magnetic order, the pressure changes by +0.80 and −0.70 GPa, which is a bulk modulus of 37.7 GPa. Each 1% of volume changes a by 0.45%, b by 0.28% and c by 0.41%, and the angles too.", "The r²SCAN+U gap changes by −16 meV when squeezed and by +13 meV when stretched, so dE/d ln V is 0.72 eV and dE/dP is −19.0 meV per GPa.", "The least direct gap changes by −19 meV when squeezed and by +15 meV when stretched, so its dE/d ln V is 0.86 eV and its dE/dP is −22.7 meV per GPa.", "The integral of the spin density's size, which is 0.27 μB per atom, changes by −0.06% when squeezed and by +0.06% when stretched, so d ln m/d ln V is 0.03.", "A slope of under 1 eV in the volume is within the method's error, so even its sign is unsure."]}, "run_times": {"this_property": ["r²SCAN+U relaxation in a fixed cell, 11 runs (32 atoms, 105 k-points, spin-polarised): from 66 s (4 steps) to 2.4 min (7 steps) on 16 vCPUs (AMD EPYC), summing to 19 min.", "r²SCAN+U single point with band energies, 3 runs (32 atoms, 105 k-points, bands at 41 k-points, spin-polarised): 39 to 43 s each on 16 vCPUs (AMD EPYC), summing to 2.0 min.", "Together these used 5.5 vCPU-hours."]}}